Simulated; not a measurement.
{"formula": "BaCu2S2", "space_group": "Pnma", "property": "orbital make-up of the electronic states", "method": {"name": "r²SCAN, with Löwdin's projections of the states", "program": "our DFT code", "known_error": "In our tests on 61 crystals, our DFT code and VASP agreed within 0.05 eV on a centre and 1 point on a share nine times in ten, but another choice of orbitals often changes a share by 10 to 60% of itself, and typically moves a centre by 0.1 eV, or by 0.3 for an early metal's d and 0.7 for a metal's p."}, "notes": ["Our DFT code projects the states on free atoms' orbitals, made orthogonal by Löwdin's method, and our own script averages over energy, so counts and shares are approximate.", "A shell's centre is the mean energy of the middle 80% of its filled states, over all its element's atoms, and its marks are the means around their 10% and 90% points. Its count includes its share of the bonds, so a formally empty shell has one too.", "Energies are from the valence-band top, and states are counted down to −12 eV, or −17 for Ba 5p and S 3p. A shell may have gaps between its marks, so its centre is a mean and needn't be a level. Weight in a distant band can pull a mark far out, and the centre too.", "The shares of the highest filled and the lowest empty state are means over any states that are degenerate with them. Those within 0.3 eV can differ, since a flatter band nearby can outweigh that state.", "The rest of the states lies in shells that aren't named, such as most elements' outer s, or in no orbital, as between the atoms. Most metals' empty p shells aren't projected on, so their neighbours' counts and shares take in part of that weight.", "The empty d shell of Ba is projected on for the shares, and not for the counts.", "The d shell of Ba is wide enough to take in part of the neighbours' states, so its weight in the filled states can be too high.", "These states are calculated without spin–orbit coupling, which would split Ba 5p.", "The remaining notes are on the crystal's structure and ground state.", "A real form can lie above another if it is made at high pressure or temperature. DFT can also misrank two forms, as r²SCAN puts rutile above anatase, and hcp Co above bcc.", "r²SCAN puts Cu's and Ag's filled d levels too high, so such a compound's gap is typically 0.6 to 1.1 eV too narrow, and can close."], "values": {"filled_shells": {"Ba 5p": {"electrons_per_atom": 6.0, "centre_eV": -13.26, "lower_mark_eV": -14.5, "upper_mark_eV": -12.0}, "Cu 3d": {"electrons_per_atom": 9.8, "centre_eV": -2.26, "lower_mark_eV": -4.0, "upper_mark_eV": -1.2}, "S 3p": {"electrons_per_atom": 5.2, "centre_eV": -3.91, "lower_mark_eV": -5.8, "upper_mark_eV": -1.0}}, "shares_within_0.3_eV_of_the_valence_band_top_percent": {"Cu 3d": 48, "S 3p": 47, "Ba 5d": 2, "the rest": 3}, "shares_within_0.3_eV_of_the_conduction_band_bottom_percent": {"Ba 5d": 61, "S 3p": 7, "Cu 3d": 5, "the rest": 27}, "shares_of_the_highest_filled_state_percent": {"S 3p": 52, "Cu 3d": 47, "Ba 5d": 1, "the rest": 1}, "shares_of_the_lowest_empty_state_percent": {"Ba 5d": 55, "Cu 3d": 7, "S 3p": 6, "the rest": 32}}, "structure": {"cell": {"a": 9.238, "b": 4.026, "c": 10.356}, "sites": [["Ba", "4c", 0.2394, 0.25, 0.1759], ["Cu", "4c", 0.0567, 0.25, 0.8858], ["Cu", "4c", 0.0828, 0.25, 0.4561], ["S", "4c", 0.3433, 0.25, 0.4586], ["S", "4c", 0.4814, 0.25, 0.8332]], "relaxed_in": "r²SCAN", "starting_structure": "a measured one from the Crystallography Open Database"}, "ground_state": {"method": "r²SCAN", "program": "our DFT code", "energy_above_hull_meV_per_atom": 9, "magnetic_order": "none"}, "notes_on_the_results": {"notes": ["The highest energy at which Ba 5p holds most of the states is −12.01 eV, and the next band begins 5.40 eV above that.", "The remaining notes are on the crystal's structure and ground state.", "The crystal lies 9 meV per atom above another structure of this formula, one from our own calculations in space group P2_1/c."]}, "run_times": {"this_property": ["Our DFT code, r²SCAN single point with density of states, 2 runs (20 atoms, 54 k-points, 504-point k-mesh for the density of states): 43 to 47 s each on 16 vCPUs (AMD EPYC).", "Of these, the runs added for the analysis of the shells (methods run: r²SCAN) used 13 vCPU-minutes.", "Of these, the runs added for the analysis of the band edges (methods run: r²SCAN) used 11 vCPU-minutes.", "A calculation may also rest on runs that weren't added for it."]}}